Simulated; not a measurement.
{"formula": "C10H16ClNO", "space_group": "P2_1", "property": "refractive index and optical absorption", "method": {"name": "r²SCAN+rVV10 by independent particles, moved to HSE06's gap, without excitons, local fields, phonons or spin–orbit coupling", "program": "dft", "known_error": "In our tests on three crystals of molecules or rare-gas atoms the refractive index was 6 to 9% too high, partly because their relaxed cells are denser than the measured ones."}, "notes": ["Local fields, which are strong in a molecule or a molecular ion, would lower the index most along its bonds, and can halve the birefringence, though they hardly changed a carbonate's.", "The onsets rest on HSE06's gap, which is too narrow in such crystals, and leave out excitons, which lower a real edge and so take back much of that error, or reverse it. In our two tests, that gap lay 0.3 and 0.4 eV above the measured edge of absorption.", "The remaining notes are on the crystal's structure and ground state.", "In a crystal of molecules, the gap in r²SCAN+rVV10 was typically 35 to 45% narrower than by G₀W₀ in our tests."], "structure": {"cell": {"a": 7.135, "b": 6.122, "c": 12.126, "beta": 101.09}, "sites": [["C", "2a", 0.0438, 0, 0.3112], ["C", "2a", 0.1649, 0.3173, 0.9899], ["C", "2a", 0.2114, 0.6071, 0.456], ["C", "2a", 0.1972, 0.1623, 0.9119], ["C", "2a", 0.2235, 0.2769, 0.1043], ["C", "2a", 0.2277, 0.8812, 0.3041], ["C", "2a", 0.288, 0.9667, 0.9483], ["C", "2a", 0.3143, 0.0816, 0.1412], ["C", "2a", 0.3463, 0.9265, 0.0624], ["C", "2a", 0.3757, 0.0287, 0.2645], ["H", "2a", 0.015, 0.5742, 0.7698], ["H", "2a", 0.0715, 0.1299, 0.3736], ["H", "2a", 0.0633, 0.3895, 0.667], ["H", "2a", 0.0666, 0.6579, 0.4591], ["H", "2a", 0.0941, 0.4703, 0.9628], ["H", "2a", 0.1567, 0.193, 0.8225], ["H", "2a", 0.1983, 0.3971, 0.1655], ["H", "2a", 0.2102, 0.4711, 0.3982], ["H", "2a", 0.2011, 0.7409, 0.2474], ["H", "2a", 0.2859, 0.5598, 0.5395], ["H", "2a", 0.3288, 0.9143, 0.4774], ["H", "2a", 0.3155, 0.847, 0.8873], ["H", "2a", 0.4187, 0.7747, 0.0905], ["H", "2a", 0.4537, 0.7362, 0.4128], ["H", "2a", 0.5, 0.3076, 0.3236], ["H", "2a", 0.5102, 0.9362, 0.2749], ["O", "2a", 0.3966, 0.2119, 0.3369], ["N", "2a", 0.3171, 0.7913, 0.4172], ["Cl", "2a", 0.3058, 0.0734, 0.6306]], "relaxed_in": "r²SCAN+rVV10", "starting_structure": "a measured one from the Crystallography Open Database"}, "values": {"refractive_index_at_long_wavelengths": 1.67, "electronic_permittivity": 2.79, "refractive_index_at_589_nm": 1.7, "refractive_index_at_589_nm_by_polarisation": {"along a": 1.6, "along b": 1.72, "perpendicular to the ab plane": 1.76}, "birefringence_at_long_wavelengths": 0.145, "birefringence_at_589_nm": 0.163, "abbe_number": 33, "onset_of_direct_absorption_at_1_per_μm_eV": 5.17, "onset_above_band_gap_eV": 0.0, "onset_of_direct_absorption_at_10_per_μm_eV": 5.51, "direct_absorption_at_589_nm_per_μm": 0, "efficiency_of_an_ideal_solar_cell_0.5_μm_thick_by_direct_absorption_percent": 0.0}, "ground_state": {"method": "r²SCAN+rVV10", "program": "dft", "energy_above_hull_meV_per_atom": 128, "magnetic_order": "none"}, "notes_on_the_results": {"notes": ["Every transition is moved up by 0.78 eV, which makes the least direct gap 5.17 eV, as in HSE06. That is also its band gap.", "The transition across r²SCAN+rVV10's least direct gap, at Γ, is weak: its Kane energy 2|p|²/m is 0.48 eV, as a mean over polarisations. The first transition at that point whose mean Kane energy is 1 eV or more lies 0.70 eV higher.", "Some polarisation reaches 1 per μm at 5.17 eV, and at 5.53 eV all of them do, a spread of 0.35 eV. The first polarisation lies along b and the last at 37° from c, 90° apart.", "Up to 12 eV, the mean ε₂, smoothed by 0.1 eV, has peaks of 5.5 at 6.1 eV and 1.0 at 8.1 eV."]}, "run_times": {"this_property": ["HSE06 single point with band energies (58 atoms, 12 k-points, bands at 6 k-points): 26 s on 16 vCPUs (AMD EPYC).", "r²SCAN+rVV10 single point with independent-particle optics (58 atoms, 36 k-points, 18-point k-mesh for the optics, 206 bands, k·p interpolation between the k-points): 36 s on 16 vCPUs (AMD EPYC).", "r²SCAN+rVV10 single point with independent-particle optics (58 atoms, 36 k-points, 1 k-point for the optics, 85 empty bands): 26 s on 16 vCPUs (AMD EPYC).", "Together these used 23 vCPU-minutes."]}}